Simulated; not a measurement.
{"property": "core-level binding energies and their shifts (XPS)", "surface": "bare Co(0001)", "species": "EtI (iodoethane), after a reaction on the surface. It is split into C2H5 (bonded to the surface's Co) and I (bonded to the surface's Co). Within the adsorbate 1 I–C bond opened.", "structure_from": "r²SCAN+rVV10 in our DFT code relaxed it, after a search with a learned potential. That search was for the whole adsorbate and met this product on the way, so other products may lie lower, and the barrier to it wasn't calculated. In that functional it lies at -2.75 eV from the clean slab and the free adsorbate.", "series": ["Core levels of the products of the adsorption of ethyl compounds, EtX, on bare Co(0001), changing the head group X", "Core levels of the products of the adsorption of EtI on the close-packed faces of bare metals, changing the metal", "Core levels of the products of the adsorption of EtI on the metals, nitrides and oxides that meet in selective deposition, changing the surface"], "slab": "The slab was cut from the bulk crystal, with 4 atomic layers. The lowest 2 are held at the bulk's places. Here its cell has 64 Co, 2 C, I and 5 H in all, on 0.84 nm², which makes 1.19 of the added species per nm².", "definition": "A binding energy is the energy that takes one electron out of that atom's core shell, with the other electrons relaxed and the nuclei held, as in the main line of an X-ray photoelectron spectrum (XPS). It counts from the Fermi level. For a shift from a gas, the clean face's work function is added. A shift is this line less the other, so that a positive one is a higher binding energy. Its initial-state part is the change in the depth of the shell's Kohn–Sham level without a hole, and its final-state part is the rest, which is negative where the hole is better screened. Satellites, multiplets and vibrations are left out.", "method": "Plane-wave PAW DFT in VASP 6.6.1, in r²SCAN, RPBE and PBEsol, all on that one structure, with a cutoff of 450 eV, real-space projectors, Gaussian smearing of 0.15 eV, a shifted 3×3 mesh, and the Coulomb kernel cut off across the vacuum. The PAW files are Co, C, I and H. Each energy is the difference of two self-consistent total energies, with and without the hole (ΔSCF). The hole is spherical and has no spin, and the rest of the core is frozen. The runs are spin-polarised, with a free moment. The electron goes to the Fermi level. Our own classical correction, for a charge and its mirror image with the calculated dipole, takes out the repulsion of the hole's periodic images. Charges are Bader's, from critic2, and count the hole's own. They're only a rough guide to a shift, since a hole makes its atom's basin swell, and the border between two atoms of one element moves easily. So a species' gain of Bader electrons overstates what the hole draws from the slab, most of all where its atom is bonded to the surface. A bond here is a distance within about 0.4 Å of the sum of two covalent radii.", "scale": "The calculation gives only differences, so each functional is made to match one measured line of each element, which no shift depends on: I 3d5/2 at 627.56 eV in HI gas (as given by Beach, 1985); C 1s at 290.84 eV in CH4 gas (as given by Wang and Chong, 2025); Co 2p3/2 at 778.06 eV from the Fermi level in CoTe₂ (as given by Shelke et al., 2025).", "known_errors": "Our lab check was on faces of metals, clean and with atoms or small molecules. r²SCAN missed 19 measured shifts of the substrate's own top atoms by 0.07 eV on average, or 20% of their mean size (RPBE by 0.06 eV and PBEsol by 0.06 eV), and by 0.1 at most, and had the right sign in 15 of the 15 of 0.2 eV or more. It missed 34 binding energies by 0.20 eV on average, or 0.05% (RPBE by 0.26 eV and PBEsol by 0.27 eV), and by 0.7 at most. In a change of those from one species or surface to another it missed by 0.29 eV, or 23% of the changes' mean size. That met our own marks. It had no case like this one, with such a species on this sort of substrate, so these values' errors may be larger. The scale of Co is set in a metallic crystal, and carries over to other materials less well. On such scales r²SCAN's binding energies of gases were off from measurements by -0.1 to +0.1 eV for Sn, -1.2 to -0.3 eV for Ti, -1.1 to -0.3 eV for Cr, +0.3 to +0.4 eV for Fe and +0.2 to +0.9 eV for Co (at most 0.3%), and no other element was tested. A distance between such a line and another element's has that error too, and shifts between like compounds should be surer. On the molecules by which we chose the PAW files, r²SCAN's shifts differed on average from those of all-electron PySCF, whose whole core relaxes, by 0.05 eV for I (1%; 3 molecules; 0.32 eV in the final-state part alone), 0.05 eV for C (1%; 10 molecules; 0.03 eV in the final-state part alone) and 0.04 eV for Co (5%; 2 molecules; 0.17 eV in the final-state part alone). In tests on Al, Cu or Ru, a line moved by 0.02 eV on average and 0.07 at most with the holes twice as far apart, at the same coverage (6 holes, in PBEsol); by 0.01 eV on average and 0.02 at most with a finer k-mesh (6 holes, in PBEsol); by 0.04 eV on average and 0.14 at most with a cutoff of 600 eV and exact projectors (6 holes, in r²SCAN). At the top of a tall species the holes' distance moved one by 0.11 eV. No thicker slab of a metal was tested. No shift of a surface species from a free molecule was checked against measurements, and such a one also has the error of the face's vacuum level. The lines are for this coverage, and include the field of the species in the other cells. In three PBEsol tests outside metals, a quarter of the coverage moved a line by 0.14 to 0.37 eV, or 14 to 27% of the species' change to the vacuum level. A line also depends on its structure: bonds 0.02 Å shorter moved one molecule's Hf 4f by 0.22 eV.", "substrate": {"about": "Its own lines are of a hole in a supercell of 36 atoms of the bulk crystal, at the slab's calculated lattice. The scales' crystals have lattices of their own, so even a pure metal's line can differ a little from the one that sets its scale.", "binding_energy_eV": {"Co 2p3/2": {"r²SCAN": 778.42, "RPBE": 778.29, "PBEsol": 778.35}}, "clean_face's_work_function_eV": {"r²SCAN": 5.01, "RPBE": 4.78, "PBEsol": 5.1}, "work_function_with_the_species_in_r²SCAN_eV": 4.15}, "lines": [{"line": "I 3d5/2", "atom": "I1", "which_is": "I, bonded to 3 Co of the surface", "atoms_like_it_with_itself": 1, "bond_lengths_ang": {"surface Co": [2.63, 2.65, 2.65]}, "height_over_the_clean_face's_outermost_heavy_atom_ang": 2.2, "binding_energy_eV": {"r²SCAN": 619.66, "RPBE": 619.71, "PBEsol": 619.69}, "shifts": [{"from": "free EtI's I bonded to C", "eV": {"r²SCAN": -1.66, "RPBE": -1.85, "PBEsol": -1.61}, "initial-state_part_in_r²SCAN_eV": 1.48, "final-state_part_in_r²SCAN_eV": -3.14}], "in_r²SCAN": {"bader_charge_without_and_with_the_hole_e": [-0.35, 0.01], "species'_gain_of_bader_electrons_with_the_hole": 0.69, "correction_for_the_hole's_images_already_included_eV": -0.01}}, {"line": "C 1s", "atom": "C2", "which_is": "C in C2H5, bonded to 2 H and C, and to 3 Co of the surface", "atoms_like_it_with_itself": 1, "bond_lengths_ang": {"H": [1.11, 1.12], "C": [1.53], "surface Co": [2.15, 2.17, 2.19]}, "height_over_the_clean_face's_outermost_heavy_atom_ang": 1.7, "binding_energy_eV": {"r²SCAN": 284.1, "RPBE": 284.24, "PBEsol": 284.31}, "shifts": [{"from": "free EtI's C bonded to 2 H, C and I", "eV": {"r²SCAN": -2.52, "RPBE": -2.49, "PBEsol": -2.25}, "initial-state_part_in_r²SCAN_eV": 0.47, "final-state_part_in_r²SCAN_eV": -2.99}], "in_r²SCAN": {"bader_charge_without_and_with_the_hole_e": [-0.4, -1.18], "species'_gain_of_bader_electrons_with_the_hole": 0.69, "correction_for_the_hole's_images_already_included_eV": -0.01}}, {"line": "C 1s", "atom": "C3", "which_is": "C in C2H5, bonded to 3 H and C, and to Co of the surface", "atoms_like_it_with_itself": 1, "bond_lengths_ang": {"H": [1.09, 1.09, 1.14], "C": [1.53], "surface Co": [2.35]}, "height_over_the_clean_face's_outermost_heavy_atom_ang": 2.5, "binding_energy_eV": {"r²SCAN": 284.73, "RPBE": 284.72, "PBEsol": 284.68}, "shifts": [{"from": "free EtI's C bonded to 3 H and C", "eV": {"r²SCAN": -1.36, "RPBE": -1.53, "PBEsol": -1.32}, "initial-state_part_in_r²SCAN_eV": 1.45, "final-state_part_in_r²SCAN_eV": -2.81}], "in_r²SCAN": {"bader_charge_without_and_with_the_hole_e": [0.0, -1.09], "species'_gain_of_bader_electrons_with_the_hole": 0.56, "correction_for_the_hole's_images_already_included_eV": -0.04}}, {"line": "Co 2p3/2", "atom": "Co4", "which_is": "surface Co bonded to 9 Co, and to 2 C of the species", "atoms_like_it_with_itself": 1, "bond_lengths_ang": {"Co": "2.46 to 2.53", "species C": [2.15, 2.35]}, "height_over_the_clean_face's_outermost_heavy_atom_ang": 0.2, "doubt": "The atom has a moment, so its measured line is split by the hole's spin, and this is only about the mean of those parts.", "binding_energy_eV": {"r²SCAN": 778.37, "RPBE": 778.18, "PBEsol": 778.23}, "shifts": [{"from": "the substrate's own line", "eV": {"r²SCAN": -0.05, "RPBE": -0.12, "PBEsol": -0.12}, "initial-state_part_in_r²SCAN_eV": -0.16, "final-state_part_in_r²SCAN_eV": 0.11}], "in_r²SCAN": {"bader_charge_without_and_with_the_hole_e": [0.15, 0.03], "moment_without_and_with_the_hole_muB": [1.77, 0.46], "correction_for_the_hole's_images_already_included_eV": 0.0}}, {"line": "Co 2p3/2", "atom": "Co5", "which_is": "surface Co bonded to 9 Co, and to C of the species", "atoms_like_it_with_itself": 2, "bond_lengths_ang": {"Co": "2.42 to 2.50", "species C": [2.17]}, "height_over_the_clean_face's_outermost_heavy_atom_ang": 0.0, "doubt": "The atom has a moment, so its measured line is split by the hole's spin, and this is only about the mean of those parts.", "binding_energy_eV": {"r²SCAN": 778.37, "RPBE": 778.18, "PBEsol": 778.22}, "shifts": [{"from": "the substrate's own line", "eV": {"r²SCAN": -0.05, "RPBE": -0.12, "PBEsol": -0.13}, "initial-state_part_in_r²SCAN_eV": -0.1, "final-state_part_in_r²SCAN_eV": 0.05}], "in_r²SCAN": {"bader_charge_without_and_with_the_hole_e": [0.1, -0.02], "moment_without_and_with_the_hole_muB": [1.79, 0.47], "correction_for_the_hole's_images_already_included_eV": 0.0}}, {"line": "Co 2p3/2", "atom": "Co6", "which_is": "surface Co bonded to 9 Co, and to I of the species", "atoms_like_it_with_itself": 3, "bond_lengths_ang": {"Co": "2.41 to 2.54", "species I": [2.65]}, "height_over_the_clean_face's_outermost_heavy_atom_ang": 0.1, "doubt": "The atom has a moment, so its measured line is split by the hole's spin, and this is only about the mean of those parts.", "binding_energy_eV": {"r²SCAN": 778.27, "RPBE": 778.1, "PBEsol": 778.15}, "shifts": [{"from": "the substrate's own line", "eV": {"r²SCAN": -0.15, "RPBE": -0.19, "PBEsol": -0.2}, "initial-state_part_in_r²SCAN_eV": -0.18, "final-state_part_in_r²SCAN_eV": 0.03}], "in_r²SCAN": {"bader_charge_without_and_with_the_hole_e": [0.04, -0.07], "moment_without_and_with_the_hole_muB": [1.81, 0.5], "correction_for_the_hole's_images_already_included_eV": 0.0}}], "agreement_of_the_functionals": {"shifts_whose_sign_they_agree_on": 4, "shifts_whose_sign_they_disagree_on": 0, "other_shifts_within_0.1_eV_of_zero_in_one_or_more": 2, "their_mean_span": "0.15 eV, or 16% of the shifts' mean size"}, "clean_face's_top_atoms'_binding_energies_in_r²SCAN_eV": ["Co bonded to 9 Co, 0.0 Å deep: 778.28", "Co bonded to 12 Co, 1.9 Å deep: 778.47"], "structure": {"about": "In Å, with z along the outward normal. The atoms with lines are numbered, and the rest of the species and the slab's nearest atoms follow.", "cell_ang": [[9.853, 0.0, 0.0], [-4.927, 8.533, 0.0], [0.0, 0.0, 20.0]], "atoms": ["I1 0.00 0.00 0.00", "C2 -0.08 -4.29 -0.53", "C3 1.04 -4.94 0.28", "Co4 1.24 -5.03 -2.06", "Co5 -1.24 -5.04 -2.20", "Co6 1.27 -0.78 -2.19", "H 1.56 -4.21 0.90", "H 1.88 -5.41 -0.33", "H 0.67 -5.77 0.88", "H -0.19 -3.22 -0.23", "H -1.06 -4.75 -0.26", "Co 0.01 -2.90 -2.22", "Co 1.22 -2.17 -4.16", "Co -1.24 -6.44 -4.17", "Co 0.00 -4.31 -4.14", "Co 2.46 -0.05 -4.17", "Co 2.50 -2.87 -2.28", "Co 3.70 -0.76 -2.27", "Co -2.45 -4.31 -4.19", "Co 0.00 -0.04 -4.14", "Co -2.45 -7.15 -2.27", "Co -3.69 -5.02 -2.28", "Co 2.46 -7.16 -2.29", "Co 3.71 -5.01 -2.29", "Co -2.48 -2.88 -2.29", "Co 0.00 -7.20 -2.28", "Co 1.23 -6.42 -4.15", "Co 2.43 -4.32 -4.16", "Co -1.26 -0.78 -2.20", "Co 0.01 1.42 -2.21", "Co 3.69 -2.18 -4.19", "Co -3.70 -6.45 -4.18", "Co -1.23 -2.17 -4.17", "Co 3.70 -6.45 -4.19"]}, "run_times": ["the ground state of a slab in VASP, in PBEsol and then RPBE and then r²SCAN (72 atoms): 5,766 s on 16 vCPUs (Intel Xeon).", "a core hole of a slab in VASP, in PBEsol and then RPBE and then r²SCAN, 6 runs (72 atoms): 3,236 to 10,681 s each on 16 vCPUs (AMD EPYC, Intel Xeon)."]}